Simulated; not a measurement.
{"series": "Capture at the (+3/+2) level of Li_i in monoclinic HfO₂, alone and with a neighbouring defect", "what_changes": "the neighbour", "about": "These values are gathered from the members' own records, and the series may have further members that aren't given here. A pair of members is compared in the methods that have both. The methods disagree on it if two put it in opposite orders, each by more than any stated margin, and it's otherwise too close to tell if one is within that margin. Signs are counted likewise. A percentage is null where the mean size is within the margin. Agreement between methods doesn't show that they're right.", "quantities": [{"quantity": "the level above the valence band, in eV", "methods_and_checks": ["DFT, in supercells of 120 to 224 sites, with the screened hybrid HSE06, r²SCAN with 1/ε∞ of exact exchange (DD-r²SCAN), the middle-range hybrid HISS and plain r²SCAN. Each has its own band edges and its own curves, along the line between the two charges' minima. A small v is a vacancy. HSE06's levels passed their lab check, missing 55 measured ones, mostly in Si, Ge and GaN, by 0.13 eV on average (10% of the gap), while HISS's and r²SCAN's failed it. HSE06's differences within a host missed by 0.14 eV, nearly their own mean size, its only three in oxides were about 0.4 eV too shallow, and no gate oxide or silicon nitride was checked."], "members": [{"member": "N_O–Li_i", "note": "It lies on site 2 of O's 2 kinds (3 Hf at a mean 2.08 Å in the crystal). Its own record has further notes.", "HSE06": 1.43, "DD-r²SCAN": 1.91, "HISS": 1.99, "r²SCAN": 0.71}, {"member": "S_O–Li_i", "note": "It lies on site 2 of O's 2 kinds (3 Hf at a mean 2.08 Å in the crystal). +2 is never the stable charge. Its own record has further notes. In S_O–Li_i(+3), S has left its site. In S_O–Li_i(+2), S has left its site.", "HSE06": 2.39, "DD-r²SCAN": 2.75, "HISS": 3.01, "r²SCAN": 1.46}], "agreement": {"margin": 0.03, "all methods": {"on_each_member's_sign": {"agree": 2, "disagree": 0}, "on_each_pair's_order": {"agree": 1, "disagree": 0}}, "DD-r²SCAN against HSE06": {"on_each_member's_sign": {"agree": 2, "disagree": 0}, "on_each_pair's_order": {"agree": 1, "disagree": 0}, "mean_difference": 0.42, "mean_absolute_difference_as_percent_of_the_mean_size": 22.0, "mean_absolute_difference_in_changes_between_members_as_percent_of_their_mean_size": 12.5}, "HISS against HSE06": {"on_each_member's_sign": {"agree": 2, "disagree": 0}, "on_each_pair's_order": {"agree": 1, "disagree": 0}, "mean_difference": 0.59, "mean_absolute_difference_as_percent_of_the_mean_size": 30.9, "mean_absolute_difference_in_changes_between_members_as_percent_of_their_mean_size": 6.2}, "r²SCAN against HSE06": {"on_each_member's_sign": {"agree": 2, "disagree": 0}, "on_each_pair's_order": {"agree": 1, "disagree": 0}, "mean_difference": -0.825, "mean_absolute_difference_as_percent_of_the_mean_size": 43.2, "mean_absolute_difference_in_changes_between_members_as_percent_of_their_mean_size": 21.9}}}, {"quantity": "the mean of the two charges' relaxation energies, in eV", "methods_and_checks": ["DFT, in supercells of 120 to 224 sites, with the screened hybrid HSE06, r²SCAN with 1/ε∞ of exact exchange (DD-r²SCAN), the middle-range hybrid HISS and plain r²SCAN. Each has its own band edges and its own curves, along the line between the two charges' minima. A small v is a vacancy. These missed their lab check: 20 in HSE06, mostly in GaN, were too large by 0.17 eV on average (53% of their mean), as an offset and not a factor, though changes within a host were good to 28%."], "members": [{"member": "N_O–Li_i", "note": "It lies on site 2 of O's 2 kinds (3 Hf at a mean 2.08 Å in the crystal). Its own record has further notes. r²SCAN's rests on an extended curve.", "HSE06": 1.36, "DD-r²SCAN": 1.41, "HISS": 1.49, "r²SCAN": 1.22}, {"member": "S_O–Li_i", "note": "It lies on site 2 of O's 2 kinds (3 Hf at a mean 2.08 Å in the crystal). +2 is never the stable charge. Its own record has further notes. In S_O–Li_i(+3), S has left its site. In S_O–Li_i(+2), S has left its site.", "HSE06": 2.32, "DD-r²SCAN": 2.43, "HISS": 2.58, "r²SCAN": 2.11}], "agreement": {"margin": 0.03, "all methods": {"on_each_member's_sign": {"agree": 2, "disagree": 0}, "on_each_pair's_order": {"agree": 1, "disagree": 0}}, "DD-r²SCAN against HSE06": {"on_each_member's_sign": {"agree": 2, "disagree": 0}, "on_each_pair's_order": {"agree": 1, "disagree": 0}, "mean_difference": 0.08, "mean_absolute_difference_as_percent_of_the_mean_size": 4.3, "mean_absolute_difference_in_changes_between_members_as_percent_of_their_mean_size": 6.3}, "HISS against HSE06": {"on_each_member's_sign": {"agree": 2, "disagree": 0}, "on_each_pair's_order": {"agree": 1, "disagree": 0}, "mean_difference": 0.195, "mean_absolute_difference_as_percent_of_the_mean_size": 10.6, "mean_absolute_difference_in_changes_between_members_as_percent_of_their_mean_size": 13.5}, "r²SCAN against HSE06": {"on_each_member's_sign": {"agree": 2, "disagree": 0}, "on_each_pair's_order": {"agree": 1, "disagree": 0}, "mean_difference": -0.175, "mean_absolute_difference_as_percent_of_the_mean_size": 9.5, "mean_absolute_difference_in_changes_between_members_as_percent_of_their_mean_size": 7.3}}}, {"quantity": "the classical barrier to capturing a hole, in eV, where the level is in the gap and the curves give one under 2.5", "methods_and_checks": ["DFT, in supercells of 120 to 224 sites, with the screened hybrid HSE06, r²SCAN with 1/ε∞ of exact exchange (DD-r²SCAN), the middle-range hybrid HISS and plain r²SCAN. Each has its own band edges and its own curves, along the line between the two charges' minima. A small v is a vacancy. These missed their lab check: half of 16 in HSE06 were 0.12 to 2.3 eV where the measured activation energy is under 0.09, so a high one doesn't show that the real capture is slow."], "members": [{"member": "N_O–Li_i", "note": "It lies on site 2 of O's 2 kinds (3 Hf at a mean 2.08 Å in the crystal). Its own record has further notes. HSE06's and r²SCAN's rest on an extended curve.", "HSE06": 0.0, "DD-r²SCAN": 0.05, "HISS": 0.05, "r²SCAN": 0.05}, {"member": "S_O–Li_i", "note": "It lies on site 2 of O's 2 kinds (3 Hf at a mean 2.08 Å in the crystal). +2 is never the stable charge. Its own record has further notes. In S_O–Li_i(+3), S has left its site. In S_O–Li_i(+2), S has left its site.", "HSE06": 0.0, "DD-r²SCAN": 0.01, "HISS": 0.01, "r²SCAN": 0.07}], "agreement": {"margin": 0.03, "all methods": {"on_each_member's_sign": {"agree": 0, "disagree": 0, "too_close_to_tell": 2}, "on_each_pair's_order": {"agree": 0, "disagree": 0, "too_close_to_tell": 1}}, "DD-r²SCAN against HSE06": {"on_each_member's_sign": {"agree": 0, "disagree": 0, "too_close_to_tell": 2}, "on_each_pair's_order": {"agree": 0, "disagree": 0, "too_close_to_tell": 1}, "mean_difference": 0.03, "mean_absolute_difference_as_percent_of_the_mean_size": null, "mean_absolute_difference_in_changes_between_members_as_percent_of_their_mean_size": null}, "HISS against HSE06": {"on_each_member's_sign": {"agree": 0, "disagree": 0, "too_close_to_tell": 2}, "on_each_pair's_order": {"agree": 0, "disagree": 0, "too_close_to_tell": 1}, "mean_difference": 0.03, "mean_absolute_difference_as_percent_of_the_mean_size": null, "mean_absolute_difference_in_changes_between_members_as_percent_of_their_mean_size": null}, "r²SCAN against HSE06": {"on_each_member's_sign": {"agree": 0, "disagree": 0, "too_close_to_tell": 2}, "on_each_pair's_order": {"agree": 0, "disagree": 0, "too_close_to_tell": 1}, "mean_difference": 0.06, "mean_absolute_difference_as_percent_of_the_mean_size": null, "mean_absolute_difference_in_changes_between_members_as_percent_of_their_mean_size": null}}}]}